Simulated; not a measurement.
{"formula": "PdAg4Au4", "space_group": "I4/mmm", "property": "optical response and colour of a metal", "method": {"name": "r²SCAN", "program": "dft", "known_error": "In our tests on 21 metals, its reflectance near 633 nm missed the measured one by 4 percentage points in the median, but by 19 to 28 in copper, TiN and AuAl₂, and in an earlier test by 38 in VN."}, "notes": ["The spectrum is that of independent particles, without local fields or spin–orbit coupling. The free electrons' damping isn't calculated, but taken as 0.1 eV. The transitions between bands are smeared by 0.1 eV, and their lifetimes, which would smooth peaks and dips, are left out.", "A reflectance is a flat surface's at normal incidence, and the colour is that of its mirror reflection in daylight. They and ε are means over polarisations. The film is free-standing and has that mean ε, and the sunlight is AM1.5G. The sphere is far smaller than the wavelength, and a value for a range is a mean over photon energy.", "r²SCAN puts the filled d bands of Ag and Au too high, so any transitions from them begin too low, in a true metal by some tenths of an eV.", "The lowest plasmon is taken as the first energy at which ε₁ rises through zero with an ε₂ under 2, or under 5 if that zero is sharp."], "values": {"unscreened_plasma_energy_of_free_electrons_eV": 6.62, "least_unscreened_plasma_energy_over_polarisations_eV": 5.98, "polarisation_of_plasmon_and_onset": "across c", "lowest_plasmon_eV": null, "interband_onset_eV": null, "reflectance_percent": {"450 nm": 50, "550 nm": 68, "633 nm": 70, "650 nm": 72}, "permittivity_at_633_nm": {"ε1": -10, "ε2": 9.2}, "interband_ε2": {"0.5 eV": 114, "0.75 eV": 41, "1 eV": 16, "1.25 eV": 9.5, "1.5 eV": 7.8, "2 eV": 8.8, "3 eV": 6.8, "5 eV": 4.5}, "plasmonic_quality_−ε1/ε2_at_633_nm": 1.1, "colour_CIELAB": {"L*": 85, "a*": -2, "b*": 14, "C*": 14}, "sunlight_absorbed_by_an_opaque_piece_percent": 24, "daylight_through_a_10_nm_film_percent": 41, "width_of_hyperbolic_range_eV": 0.0, "absorption_of_a_small_sphere_in_water_um2_per_um3": {"400 to 700 nm": 30, "700 to 1350 nm": 2.8}, "mean_interband_ε2_from_800_to_2500_nm": 29}, "structure": {"cell": {"a": 8.605, "c": 4.157}, "sites": [["Pd", "2a", 0, 0, 0], ["Ag", "8h", 0.335, 0.335, 0], ["Au", "8i", 0.3301, 0, 0]], "relaxed_in": "r²SCAN", "starting_structure": "a calculated one from the Alexandria database"}, "ground_state": {"method": "r²SCAN", "program": "dft", "energy_above_hull_meV_per_atom": 11, "magnetic_order": "none"}, "notes_on_the_results": {"notes": ["The free electrons' plasma energy is 6.62 eV (6.9 across c and 6.0 along c). The plasmon is given for light polarised across c, where the crystal conducts best. That polarisation's ε₁ first rises through zero at 6.16 eV, but with an ε₂ of 3.4 that is too damped to count as a plasmon. With such a loss a zero counts only if its width is under a fifth of its energy, and this one's width is more than that energy. That polarisation has no plasmon up to 24 eV.", "For light polarised across c, the ε₂ of the transitions between bands is already over 1 at 0.3 eV, the lowest energy that is looked at, so no onset is given.", "At 633 nm, by axis, ε is −9.1 + 10i across c and −13 + 7.7i along c. Depending on the polarisation, it reflects 66% across c and 77% along c, a contrast of 11 points.", "The absorption of a small sphere of it in water has no strong, clear peak between 0.5 and 5 eV, but rises to 90 μm² per μm³ by 5 eV. The sphere's plasmon needs ε₁ near −3.5 and a small ε₂.", "From 6.04 eV to 6.15 eV, ε₁ is negative for one polarisation and positive for another. But to count as hyperbolic it has to be larger in size than ε₂ in both, and no such range is 0.05 eV wide. Within that stretch it comes nearest at 6.10 eV, where ε is −0.06 + 3.4i across c and 0.05 + 3.4i along c.", "The remaining notes are on the crystal's structure and ground state.", "Another structure of this formula, one from Alexandria in space group I4/mmm too but with its atoms arranged differently, lies 6 meV per atom below the crystal."]}, "run_times": {"this_property": ["r²SCAN single point with independent-particle optics (9 atoms, 375 k-points, 137 bands, k·p interpolation between the k-points): 3.4 min on 4 vCPUs (AMD EPYC)."]}}